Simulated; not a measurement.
{"title": "Diffusion of Os through TiSi, by Ti vacancies", "series": ["Guests in TiSi, on the Ti site", "Os in silicides, on a metal's site"], "method": "Plane-wave PAW DFT in our DFT code, in a neutral periodic cell of the ideal crystal, of fixed size, at 0 K, with no zero-point energy or spin–orbit coupling. The learned potential PET-MAD-S 1.6 proposed starting structures, and gives none of the values. r²SCAN relaxed them with quicker settings: a 2×2×2 k-mesh, a smearing of 0.2 eV, coarser grids, larger cores for a host's late metals, and plane waves that fade out around 390 eV. r²SCAN's energies are single points at those structures, on a 6×6×5 mesh (interpolated from a coarser one) with that cutoff at 570 eV and a search for lower electronic and magnetic states, and are extrapolated from a smearing of 0.1 eV to none. PBEsol, RPBE and optB86b-vdW gave single points on the coarse mesh, with spin only where r²SCAN has moments and with those structures stretched to each one's own lattice, and take r²SCAN's correction for the mesh.", "search": "The potential found 22 forms and tried 91 paths between them. r²SCAN then made 15 relaxations, screened the saddles that could matter by single points, and made 10 climbing-image elastic bands, from bent starts. No saddle's vibrations were calculated. The search allows one vacancy, within 5.8 Å of the guest, and at most one host atom on a wrong site, so it leaves out clusters of vacancies. This is diffusion through the perfect lattice, while in a real film grain boundaries are often much faster.", "definitions": "The migration barrier is the highest saddle of the lowest path found on which the guest can travel without end, over the defect's lowest form. The pair has to travel as a whole, so the vacancy must also get round the guest, or leave it and come back. A binding energy is positive where the two attract. The activation energies are the highest saddle over the lone guest on its site, with and without the cost of making the vacancy, and hold at low temperature while few guests are paired. But where a vacancy costs less than the binding energy, most guests on these sites are paired in equilibrium, so the one with equilibrium vacancies counts from the pair, and equals the migration barrier. Clusters aren't allowed for. A guest that prefers another sort of site has to pay that difference too. A removed host atom goes to a reservoir at either of two limits. Each is where the host meets that pure element (hexagonal close-packed Ti; diamond-cubic Si) or, if that comes first, where the other element's vacancies cost nothing. Each method has its own limits, which are named as in r²SCAN. These are outer bounds, which ignore antisites, the host's other compounds and any that the guest would form. A relaxation volume is by how much the defect would swell the crystal at a fixed shape (which the bulk modulus also assumes), and directions are on the conventional cell's three axes.", "known_errors": "Against measurements, the main method's activation energies with equilibrium vacancies, taken at a pure element's chemical potential or midway between the two and not at these records' narrower limits, were 51% off on average (2.25 eV, and at worst 101% too high, for Mo in MoSi₂) for 10 cases in TiC, ZrC, NbC, NiAl, MoSi₂, TiSi₂, CoSi₂ and TiN, and 9 were too high. That misses our mark for the values. The other functionals erred alike. The cell's size and the search's limits explain a part. The rest, which wasn't tested, is probably that real samples are off stoichiometry, and diffuse by clusters of defects or along boundaries. So diffusion in a real film may be many decades faster. The barrier wasn't checked apart from the other terms. In tests, a final mesh 1.6 times as dense moved 9 barriers by 0.01 eV on average (0.4% of their size, and 0.03 eV at most), and 21 vacancies' formation energies by 0.03 eV on average (1.4% of their size, and 0.13 eV at most). Cells of twice the size moved 14 barriers by 0.09 eV on average (3.0% of their size, and 0.39 eV at most), and 12 vacancies' formation energies by 0.07 eV on average (2.3% of their size, and 0.29 eV at most). VASP in our DFT code's place moved 7 barriers by 0.01 eV on average (0.3% of their size, and 0.02 eV at most), and 4 vacancies' formation energies by 0.01 eV on average (0.3% of their size, and 0.02 eV at most). The search can miss a lower path or form. Of 53 routes that a test searched again, twice as hard and with other potentials, 4 ended with a saddle or a resting form over 0.1 eV lower, and 2 with one that much higher, by up to 23% of the barrier. Binding energies are less sure in proportion. The denser mesh moved 7 of them by 0.03 eV on average (9% of their size, and 0.06 eV at most), and the larger cells moved 10 by 0.04 eV (10%, and 0.14 eV at most).", "host": {"name": "TiSi", "structure": "FeB type", "space_group": "Pnma (62)", "r²SCAN lattice constants, Å": [6.507, 3.631, 4.99], "r²SCAN bulk modulus, GPa": 155, "supercell": "96 sites, at least 11.91 Å from their images", "formation energy, eV per atom": {"r²SCAN": -0.8, "PBEsol": -0.85, "RPBE": -0.74, "optB86b-vdW": -0.77}, "r²SCAN mean Bader charges, e": {"Ti": 1.26, "Si": -1.26}, "r²SCAN chemical potentials, in eV from the pure elements'": {"Ti-rich": {"Ti": 0.0, "Si": -1.61}, "Si-rich": {"Ti": -1.61, "Si": 0.0}}}, "values": {"migration barrier, eV": {"r²SCAN": 3.33, "PBEsol": 3.31, "RPBE": 3.09, "optB86b-vdW": 3.22}, "vacancy's formation energy, eV": {"against pure Ti": {"r²SCAN": 3.43, "PBEsol": 3.44, "RPBE": 3.09, "optB86b-vdW": 3.26}, "Ti-rich": {"r²SCAN": 3.43, "PBEsol": 3.44, "RPBE": 3.09, "optB86b-vdW": 3.26}, "Si-rich": {"r²SCAN": 1.82, "PBEsol": 1.74, "RPBE": 1.61, "optB86b-vdW": 1.71}}, "activation energy with equilibrium vacancies, eV": {"Ti-rich": {"r²SCAN": 6.18, "PBEsol": 6.24, "RPBE": 5.69, "optB86b-vdW": 5.96}, "Si-rich": {"r²SCAN": 4.57, "PBEsol": 4.53, "RPBE": 4.21, "optB86b-vdW": 4.42}}, "binding energy of the lowest pair, eV": {"r²SCAN": 0.58, "PBEsol": 0.51, "RPBE": 0.5, "optB86b-vdW": 0.52}, "activation energy at a fixed concentration of vacancies, eV": {"r²SCAN": 2.75, "PBEsol": 2.8, "RPBE": 2.59, "optB86b-vdW": 2.7}, "r²SCAN binding energy of a pair 4.72 Å apart, partly with the quicker settings, eV": 0.14, "the path's highest hop that moves the guest": {"in which": "the guest moves 3.19 Å", "its top over the lowest pair, eV": {"r²SCAN": 2.91, "PBEsol": 2.93, "RPBE": 2.6, "optB86b-vdW": 2.8}}, "directions": "That barrier is for travel along [0 1 0] or any equivalent. A vacancy that goes further than 5.8 Å from the guest wasn't tried, and might open more directions at that barrier.", "migration barrier in all three dimensions (an upper bound), eV": {"r²SCAN": 3.8, "PBEsol": 3.8, "RPBE": 3.52, "optB86b-vdW": 3.69}, "agreement": "r²SCAN, PBEsol, RPBE and optB86b-vdW put the migration barrier from 3.09 to 3.33 eV, a spread of 7% of r²SCAN's value."}, "rates": {"about": "Each is log₁₀ of a rate in s⁻¹, as ν exp(−E/kT) with that functional's energy. ν is 5.6 THz, the frequency in a sine-shaped well of the limiting hop's r²SCAN height, length and mass. That leaves out the entropy and the number of equivalent hops, which can add two or more decades, and an error of 0.1 eV is 0.75 decades at 400 °C.", "one pair's passages over the highest saddle": {"100 °C": {"r²SCAN": -32.2, "PBEsol": -32.0, "RPBE": -29.0, "optB86b-vdW": -30.8}, "400 °C": {"r²SCAN": -12.2, "PBEsol": -12.0, "RPBE": -10.4, "optB86b-vdW": -11.4}, "800 °C": {"r²SCAN": -2.9, "PBEsol": -2.8, "RPBE": -1.8, "optB86b-vdW": -2.4}}}, "the lowest form, in r²SCAN": {"form": "The guest is on a site of Ti, 0.05 Å from its centre. Empty site: Ti (3.2 Å from the guest).", "guest's nearest atoms' distances, Å": {"Si": [2.47, 2.51, 2.52, 2.53, 2.55, 2.68, 2.71]}, "guest's Bader charge, e": -0.97, "guest's Bader volume, Å³": 21.0, "guest's moment, μB": 0.0, "relaxation volume, Å³": -7.1, "atoms around the guest (x y z from it, Å)": "Si -0.99 0.06 -2.26; Si 1.75 1.80 0.07; Si 1.74 -1.83 0.07; Si -1.47 1.79 1.01; Si -1.42 -1.82 1.09; Si -0.88 0.00 2.53; Si 2.33 -0.01 -1.38; Ti 0.93 1.80 2.49; Ti 0.90 -1.82 -2.50; Ti 0.93 -1.84 2.50; Ti 0.93 1.83 -2.52; Ti -2.35 -1.86 -1.29; Ti 3.18 -0.02 1.22"}, "the highest saddle, in r²SCAN": {"on a hop in which": "an atom of Ti moves 3.23 Å", "that atom's nearest atoms' distances, Å": {"Si": [2.32, 2.33, 2.96, 2.99, 3.01], "Ti": [2.91, 2.97, 2.98]}, "guest's nearest atoms' distances, Å": {"Si": [2.5, 2.5, 2.51, 2.53, 2.57, 2.67, 2.68], "Ti": [3.19, 3.2, 3.24, 3.24]}, "guest's Bader charge, e": -0.97, "guest's Bader volume, Å³": 20.9, "guest's moment, μB": 0.0, "relaxation volume, Å³": -0.4, "atoms around the guest (x y z from it, Å)": "Si -0.69 0.09 -2.40; Si 1.74 1.80 0.03; Si -1.40 1.80 1.04; Si -1.40 -1.81 1.06; Si 1.73 -1.91 0.11; Si 2.39 -0.13 -1.17; Si -0.87 0.00 2.54; Ti 0.94 1.81 2.46; Ti -2.29 -1.79 -1.33; Ti 0.94 -1.85 -2.48; Ti 0.93 -1.83 2.50; Ti -2.35 1.84 -1.36; Ti 3.19 -0.02 1.25; Ti -3.25 0.00 1.10"}, "path": {"about": "Energies here are r²SCAN's with the quicker settings, over form A, which is the lowest with the final ones. These hops can be repeated without end, and each round advances the guest by 3.63 Å along [0 1 0] on average.", "forms": {"A": {"energy, eV": 0.0, "form": "The guest is on a site of Ti, 0.05 Å from its centre. Empty site: Ti (3.2 Å from the guest)."}, "B": {"energy, eV": 0.09, "form": "The guest is on a site of Ti, 0.03 Å from its centre. Empty site: Ti (3.2 Å from the guest)."}, "C": {"energy, eV": 0.34, "form": "The guest is on a site of Ti, 0.03 Å from its centre. Empty site: Ti (5.0 Å from the guest)."}, "D": {"energy, eV": 0.1, "form": "The guest is on a site of Ti, 0.05 Å from its centre. Empty site: Ti (3.2 Å from the guest)."}, "E": {"energy, eV": 0.17, "form": "The guest is on a site of Ti, 0.03 Å from its centre. Empty site: Ti (3.4 Å from the guest)."}}, "hops": [{"from": "B", "to": "C", "in which": "an atom of Ti moves 3.23 Å", "top, eV": 3.31}, {"from": "C", "to": "B", "in which": "an atom of Ti moves 3.23 Å", "top, eV": 3.31}, {"from": "B", "to": "D", "in which": "the guest moves 3.19 Å", "top, eV": 2.9}, {"from": "D", "to": "E", "in which": "an atom of Ti moves 3.23 Å", "top, eV": 3.15}, {"from": "E", "to": "D", "in which": "an atom of Ti moves 3.23 Å", "top, eV": 3.15}, {"from": "D", "to": "B", "in which": "the guest moves 3.19 Å", "top, eV": 2.9}]}, "run_times": ["r²SCAN relaxation of the perfect supercell, in our DFT code (96 atoms): 67 s on 16 vCPUs (AMD EPYC).", "r²SCAN single points at the full cutoff, on the fine mesh with a search for lower electronic states, and on the coarse mesh, in our DFT code, 10 runs (95 to 96 atoms): 24 to 45 s each on one H100.", "single points in PBEsol, RPBE, optB86b-vdW, in our DFT code, 4 runs (95 to 96 atoms): 10 to 47 s each on one H100.", "relaxations of a reference crystal or molecule in each functional, in our DFT code, 8 runs (2 to 8 atoms): 11 to 177 s each on 8 vCPUs (AMD EPYC, AMD EPYC 9755, Intel Xeon Platinum 8259CL).", "a search for forms and paths with the learned potential PET-MAD-S 1.6, which only proposes structures (95 atoms): 597 s on 8 vCPUs (Intel Xeon).", "a stretch of the search for the lowest path, which is many r²SCAN relaxations and elastic bands, in our DFT code (95 atoms): 327 s on one H100.", "a search for single sites' forms with the learned potential PET-MAD-S 1.6, which only proposes structures, 2 runs (95 to 96 atoms): 102 to 288 s each on 4 vCPUs (AMD EPYC, Intel Xeon).", "r²SCAN relaxations of one site, in our DFT code, 2 runs (95 to 96 atoms): 77 to 133 s each on 8 vCPUs (AMD EPYC, AMD EPYC 9755)."]}